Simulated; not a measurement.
{"formula": "In3GaO6", "space_group": "Ia-3", "property": "surface energy and band edges", "of": {"face": "(1 1 0)", "terminations": ["InO2, with O at 0.15 Å beneath it as cut", "InO2, with Ga2O2 at 0.29 Å beneath it as cut"]}, "method": {"name": "r²SCAN on a slab, with HSE06 for the band edges that are marked so", "program": "dft", "known_error": "In our tests on ten faces, ionisation energies were on average 0.4 eV off in HSE06 and 0.8 in r²SCAN, and up to 1.1 and 1.7 too low (MgO), and seven faces' affinities 0.3 and 0.4 eV off on average, and up to 0.9 and 1.2; the surface energy is untested."}, "notes": ["The band edges are the crystal's own, and leave out the face's states in the gap, which either side may hold.", "The cut breaks 12.9 In–O (2.13 to 2.22 Å) and 4.3 Ga–O (2.03 Å) bonds per nm², for the two new faces together.", "The slab's two sides differ, so its energy and stress are their means, and any pair of numbers is in the order of the terminations.", "The slab is bare and stoichiometric. A learned potential (PET-OMat) chose its cut and starting positions, from which r²SCAN relaxed it, with its middle held. A reconstruction may have been missed.", "The remaining notes are on the crystal's structure and ground state.", "The gap of an oxide of Zn, Cd, In or tetravalent Sn in r²SCAN is often half the real one."], "caution": "Some of these results are doubtful; see the notes after them.", "values": {"mean_surface_energy_J_per_m2": 1.26, "ionisation_energy_eV": [6.73, 6.72], "electron_affinity_eV": [4.96, 4.94], "ionisation_energy_hse06_eV": [7.41, 7.36], "electron_affinity_hse06_eV": [4.66, 4.61], "filled_surface_states_above_valence_top_eV": 0.38, "mean_tensile_surface_stress_averaged_over_directions_N_per_m": 2.0, "outer_atoms_move_out_from_slab_middle_A": [{"In": -0.07, "O": {"least": -0.17, "greatest": -0.04}}, {"In": -0.2, "O": -0.01}]}, "structure": {"cell": {"a": 9.935}, "sites": [["In", "24d", 0.2864, 0, 0.25], ["Ga", "8a", 0, 0, 0], ["O", "48e", 0.0868, 0.1331, 0.6291]], "relaxed_in": "r²SCAN", "starting_structure": "an ordered model of a disordered alloy, made by putting other elements into a structure from the Materials Project or the Crystallography Open Database and relaxing it with the learned potential PET-OMat", "slab": {"atoms": 120, "thickness_A": 21.1, "surface_cell": {"a": 8.6, "b": 8.6, "gamma": 109.5}}}, "ground_state": {"method": "r²SCAN", "program": "dft", "energy_above_hull_meV_per_atom": 39, "magnetic_order": "none"}, "notes_on_the_results": {"notes": ["Relaxing moves O atoms by up to 1.3 Å, so the values are of a face that has rearranged, and may no longer end as it was cut.", "The remaining notes are on the crystal's structure and ground state.", "Another structure of this formula, one from Alexandria in space group R-3, lies 19 meV per atom below the crystal."]}, "run_times": {"this_property": ["The learned potential PET-OMat, first guess at the structure, which DFT may not use (40 atoms): 7 s on 4 vCPUs (AMD EPYC).", "The learned potential PET-OMat, screening and relaxations of candidate slabs, 5 runs: from 10 s (at most 128 atoms) to 5.3 min (at most 200 atoms, 6 faces) on 16 vCPUs (Intel Xeon), summing to 14 min.", "r²SCAN relaxation in a fixed cell, 6 runs (cell with vacuum, 5 steps): from 37 s (80 atoms, 4 k-points) to 6.2 min (320 atoms, 2 k-points) on 16 vCPUs (AMD EPYC), summing to 14 min.", "r²SCAN single point, 13 runs: from 19 s (40 atoms, 36 k-points) to 7.1 min (320 atoms, 4 k-points, cell with vacuum) on 16 vCPUs (AMD EPYC), summing to 27 min.", "r²SCAN single point, 2 runs (40 atoms): 35 s (48 k-points) and 36 s (36 k-points) on 4 vCPUs (AMD EPYC).", "r²SCAN single point (320 atoms, 16 k-points, cell with vacuum): 32 min on 32 vCPUs (Intel Xeon).", "r²SCAN single point with band energies, 3 runs (cell with vacuum): from 2.7 min (240 atoms, 4 k-points, bands at 6 k-points) to 17 min (320 atoms, 4 k-points, bands at 14 k-points) on 16 vCPUs (AMD EPYC), summing to 23 min.", "r²SCAN single point with band energies (40 atoms, 3×3×3 k-mesh, bands at 1 k-point): 12 s on 4 vCPUs (AMD EPYC).", "HSE06 single point with band energies (40 atoms, 3×3×3 k-mesh, bands at 2 k-points): 55 s on 16 vCPUs (AMD EPYC).", "HSE06 single point, 2 runs (cell with vacuum): 12 min (160 atoms, 1 k-point) and 40 min (80 atoms, 4 k-points) on 16 vCPUs (AMD EPYC).", "HSE06 single point (200 atoms, 1 k-point, cell with vacuum): 12 min on 32 vCPUs (AMD EPYC).", "Together these used 58 vCPU-hours.", "These runs were for 3 cuts of its faces together."]}}